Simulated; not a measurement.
{"formula": "CaSiO3", "space_group": "P2_1/c", "property": "relaxed structure and formation energy", "method": {"name": "r²SCAN", "program": "dft", "known_error": "On oxides and halides in our tests, it missed measured formation enthalpies by 0.07 eV per atom and volumes by 1% on average. Its competing phases and elements may have used any of our builds. Put on one zero, their energies agreed within 0.13 meV per atom in nine of ten, but about one magnetic run in fifty ended in another state."}, "notes": ["A learned potential took the relaxation's first steps, and DFT finished it. No distortion of lower symmetry was looked for, except any that an order of spins or orbitals brings, so the crystal may be unstable against one.", "The hull is built from a list of measured and predicted phases of these elements, in the same method. Most of those were relaxed by a learned potential and then loosely by DFT, which in a few left the potential's cell as it was.", "A label such as Ca1 counts that element's sites, in the structure's order.", "The formation energy is relative to fcc Ca, diamond Si and O₂ molecules.", "The gap in r²SCAN is typically 20 to 30% too narrow, by our tests."], "values": {"formation_energy_eV_per_atom": -3.277, "energy_above_hull_meV_per_atom": 0, "cohesive_energy_eV_per_atom": 6.33, "band_gap_eV": 5.61, "gap_is_direct": false, "least_direct_gap_eV": 5.63, "density_g_per_cm3": 2.91, "volume_Å3_per_atom": 13.25, "magnetic_order": "none", "dimensions_of_bonding": 3, "is_polar": false, "nearest_neighbours_Å": {"Si–O": 1.59, "Ca–O": 2.27}, "neighbours": {"Ca1": "7 O at 2.34 to 2.60 Å", "Ca2 and Ca3": "6 O at 2.27 to 2.54 Å [CaO₆ octahedron, uneven bonds, angles 64 to 109°; more O from 3.28 Å]", "Si1, Si2 and Si3": "4 O at 1.59 to 1.67 Å [SiO₄ tetrahedron, angles 103 to 122°]", "O1, O2, O6 and O7": "1 Si at 1.60 to 1.62 Å and 3 Ca at 2.31 to 2.54 Å", "O3 and O4": "1 Si at 1.59 to 1.60 Å and 2 Ca at 2.27 to 2.35 Å", "O5, O8 and O9": "2 Si at 1.64 to 1.67 Å (139 to 150° apart) and 1 Ca at 2.41 to 2.60 Å"}, "shortest_distances_of_other_pairs_Å": {"Ca–Si": 3.06, "Si–Si": 3.11, "Ca–Ca": 3.51}, "lowest_mixture_of_other_formulas": [{"formula": "Ca3Si2O7", "space_group": "Ima2", "share_of_atoms": 0.8, "formation_energy_eV_per_atom": -3.306, "structure_is_from": "the Materials Project"}, {"formula": "SiO2", "space_group": "P3_221", "share_of_atoms": 0.2, "formation_energy_eV_per_atom": -3.021, "structure_is_from": "the Materials Project"}], "energy_above_that_mixture_meV_per_atom": -28}, "measured": ["Measured at an unlisted temperature: a = 7.063 Å, b = 7.322 Å, c = 15.409 Å and β = 95.30° (Hesse, Zeitschrift für Kristallographie 168, 93, 1984; COD 9011452). The relaxed volume is 0.2% larger. In the measured cell, the relaxed fractional coordinates put every atom within 0.07 Å of its measured place.", "Measured: density 2.915 g/cm³ (parawollastonite, 298 K).", "Measured: density 2.92 g/cm³ (wollastonite-2M, calculated from X-ray cell).", "Measured: density 2.91 g/cm³ (parawollastonite).", "Measured on CaSiO3 (wollastonite, P-1): formation enthalpy -1630 kJ/mol (298 K, derived from reaction equilibria, phase equilibrium experiments).", "Measured on CaSiO3 (phase not stated): formation enthalpy -378.6 kcal/mol (298 K).", "Measured on CaSiO3 (phase not stated): formation enthalpy -1634.9 kJ/mol (single crystal, 298 K).", "Measured: volume 13.25 Å³/atom (diffraction).", "Measured: volume 13.24 Å³/atom (diffraction)."], "structure": {"cell": {"a": 7.075, "b": 7.32, "c": 15.417, "beta": 95.51}, "sites": [["Ca", "4e", 0.0289, 0.1246, 0.2527], ["Ca", "4e", 0.2601, 0.6266, 0.5998], ["Ca", "4e", 0.2632, 0.1218, 0.602], ["Si", "4e", 0.2306, 0.1584, 0.9075], ["Si", "4e", 0.2306, 0.5924, 0.9076], ["Si", "4e", 0.4434, 0.6238, 0.3015], ["O", "4e", 0.0346, 0.6392, 0.8494], ["O", "4e", 0.0358, 0.1124, 0.8479], ["O", "4e", 0.2337, 0.1223, 0.0092], ["O", "4e", 0.2369, 0.6278, 0.0099], ["O", "4e", 0.2725, 0.1242, 0.39], ["O", "4e", 0.2997, 0.6238, 0.2144], ["O", "4e", 0.3299, 0.1253, 0.201], ["O", "4e", 0.4063, 0.6967, 0.8644], ["O", "4e", 0.4076, 0.0556, 0.8642]], "relaxed_in": "r²SCAN", "before_relaxation": {"source": "a measured one from the Crystallography Open Database", "space_group": "P2_1/c", "cell": {"a": 7.063, "b": 7.322, "c": 15.409, "beta": 95.3}, "sites": [["Ca", "4e", 0.0274, 0.1246, 0.2517], ["Ca", "4e", 0.2611, 0.6236, 0.5994], ["Ca", "4e", 0.264, 0.1179, 0.6014], ["Si", "4e", 0.231, 0.1585, 0.9075], ["Si", "4e", 0.2311, 0.592, 0.9076], ["Si", "4e", 0.4436, 0.624, 0.3015], ["O", "4e", 0.0354, 0.6346, 0.8493], ["O", "4e", 0.0361, 0.1121, 0.8479], ["O", "4e", 0.2332, 0.1134, 0.0088], ["O", "4e", 0.2369, 0.6187, 0.0096], ["O", "4e", 0.2753, 0.1247, 0.3908], ["O", "4e", 0.301, 0.6263, 0.2141], ["O", "4e", 0.3294, 0.1278, 0.2009], ["O", "4e", 0.406, 0.6969, 0.8641], ["O", "4e", 0.4075, 0.0553, 0.864]]}}, "notes_on_the_results": {"notes": ["Through its 7 O, Ca1 shares edges with 6 Ca and 2 Si, and corners with 4 Si. Through their 6 O, Ca2 and Ca3 each share edges with 4 Ca and 1 Si, and corners with 5 Si. Through their 4 O, Si1 and Si2 each share an edge with 1 Ca, and corners with 5 Ca and 2 Si (Si–O–Si 139 to 150°). Through its 4 O, Si3 shares edges with 2 Ca, and corners with 4 Ca and 2 Si (Si–O–Si 139 to 140°).", "Another structure of this formula, a measured one (COD 9005777) in space group P-1, is level with the crystal, and has nearly the same volume.", "The relaxed crystal is itself among the listed phases, one from the Materials Project, and the Materials Project or the COD lists a sample in its space group.", "No moments survive from a start with parallel spins.", "The band gap is indirect, from a point near k = (0.48, 0.43, −0.01) to Γ. The least direct gap lies at Γ. Here k is in the reciprocal axes of the conventional cell."]}, "run_times": {"relaxation_and_ground_state": ["The learned potential PET-MAD, first guess at the structure, which DFT may not use (60 atoms): 19 s on 4 vCPUs (AMD EPYC).", "r²SCAN single point (60 atoms, 18 k-points, spin-polarised): 80 s on 16 vCPUs (Intel Xeon).", "r²SCAN single point (60 atoms, 60 k-points): 77 s on 4 vCPUs (Intel Xeon 6975P-C).", "r²SCAN relaxation (60 atoms, 18 k-points, 5 steps): 4 s on one H100 GPU.", "r²SCAN single point with band energies (60 atoms, 18 k-points, bands at 60 k-points): 50 s on 16 vCPUs (AMD EPYC).", "r²SCAN single point with band energies, 2 runs (60 atoms, 18 k-points): 60 s (bands at 26 k-points) and 2.9 min (bands at 23 k-points) on 4 vCPUs.", "Together these used 56 vCPU-minutes and 4 s of an H100."]}}